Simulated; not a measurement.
{"formula": "Y3IrPt2Zn3", "space_group": "P-62m", "property": "plasma frequency and Fermi velocity", "method": {"name": "r²SCAN", "program": "The DFT code and BoltzTraP2 26.3.1", "known_error": "In our tests on 28 metals, its plasma frequencies missed the measured ones by 13% in the median and were mostly too high, most of all in the magnets Fe and FeSn, at 1.7 and 2.6 times the measured."}, "notes": ["BoltzTraP2 interpolated the bands from 273 irreducible k-points. The sums over the Fermi surface are at 300 K, without spin–orbit coupling. The plasma frequency is Drude's, unscreened. All electrons are taken to have one mean free path λ, which isn't calculated. Correlations that make electrons heavier are left out."], "values": {"plasma_frequency_eV": 3.38, "rms_fermi_velocity_1e5_m_per_s": 3.97, "resistivity_times_mean_free_path_1e-16_ohm_m2": 18.4, "lowest_plasma_frequency_eV": 2.92, "highest_plasma_frequency_eV": 4.15, "resistivity_times_mean_free_path_along_best_axis_1e-16_ohm_m2": 11.2, "resistivity_times_mean_free_path_along_worst_axis_1e-16_ohm_m2": 27.3}, "structure": {"cell": {"a": 7.177, "c": 3.907}, "sites": [["Y", "3f", 0.4018, 0, 0], ["Ir", "1a", 0, 0, 0], ["Pt", "2d", "1/3", "2/3", 0.5], ["Zn", "3g", 0.7573, 0, 0.5]], "relaxed_in": "r²SCAN", "starting_structure": "a calculated one from the Open Quantum Materials Database"}, "ground_state": {"method": "r²SCAN", "program": "dft", "energy_above_hull_meV_per_atom": 14, "magnetic_order": "none"}, "notes_on_the_results": {"notes": ["The plasma frequency is 2.92 eV in the ab plane and 4.15 along c, with a root mean square of 3.38. On their own k-mesh, these sums have 0.54 states per eV and atom at the Fermi level.", "The resistivity times λ is 27.3 × 10⁻¹⁶ Ω m² in the ab plane and 11.2 along c, with a harmonic mean of 18.4."]}, "run_times": {"this_property": ["r²SCAN single point with band energies, 2 runs (9 atoms, 360 k-points): 28 s (bands at 56 k-points) and 28 s (bands at 108 k-points) on 4 vCPUs (AMD EPYC).", "r²SCAN single point with band energies, 3 runs (9 atoms, 360 k-points): from 14 s (bands at 273 k-points) to 19 s (bands at 320 k-points) on 16 vCPUs (AMD EPYC), summing to 50 s.", "BoltzTraP2, band interpolation and Boltzmann transport, 3 runs (9 atoms, 6 bands): from 5 s (56 irreducible k-points) to 6 s (273 irreducible k-points) on 4 vCPUs (AMD EPYC), summing to 16 s.", "Together these used 18 vCPU-minutes."]}}